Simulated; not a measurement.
{"formula": "Mn2VF8", "space_group": "I-42m", "property": "refractive index and optical absorption", "method": {"name": "r²SCAN+U by independent particles, moved to HSE06's gap, without excitons, local fields, phonons or spin–orbit coupling", "program": "dft", "known_error": "We have no test on magnets, and in our tests on 54 other crystals with direct gaps over 1.2 eV, it missed the refractive index measured below the gap by 3% on average."}, "notes": ["In a magnet one shift for all transitions is crude, and those within an ion's own shell, which colour many such crystals, are missing.", "HSE06 can hold up moments and open a false gap in a compound that is really a metal, as many with one d electron or a mixed valence are.", "The onsets share the error of HSE06's gap. In our tests on 44 magnetic insulators of 3d metals, HSE06 missed the measured gap, mostly an edge of absorption, by 0.7 eV on average, and was usually too wide.", "Coordinates of k are in the reciprocal axes of the conventional cell.", "The remaining notes are on the crystal's structure and ground state.", "In our tests on five chlorides and bromides, the gap in r²SCAN with a U was up to 1.5 eV too narrow. We have tested no fluoride, whose gap may be several eV too narrow.", "r²SCAN+U can choose the wrong magnetic order, or give one to a crystal that really has none."], "values": {"refractive_index_at_long_wavelengths": 2.0, "electronic_permittivity": 4.0, "refractive_index_at_589_nm": 2.87, "refractive_index_at_589_nm_by_polarisation": {"across c": 3.05, "along c": 2.54}, "birefringence_at_long_wavelengths": 0.043, "birefringence_at_589_nm": 0.511, "abbe_number": null, "onset_of_direct_absorption_at_1_per_μm_eV": 2.05, "onset_above_band_gap_eV": 0.26, "onset_of_direct_absorption_at_10_per_μm_eV": 2.05, "direct_absorption_at_589_nm_per_μm": 35, "efficiency_of_an_ideal_solar_cell_0.5_μm_thick_by_direct_absorption_percent": 18.4}, "structure": {"cell": {"a": 4.825, "c": 10.587}, "sites": [["Mn", "4e", 0, 0, 0.3263], ["V", "2a", 0, 0, 0], ["F", "8i", 0.1846, 0.1846, 0.1675], ["F", "8i", 0.2412, 0.2412, 0.4421]], "relaxed_in": "r²SCAN+U (U = 1.7 eV on Mn and 1 eV on V)", "starting_structure": "a calculated one from the Open Quantum Materials Database"}, "ground_state": {"method": "r²SCAN+U", "program": "dft", "energy_above_hull_meV_per_atom": 86, "magnetic_order": "ferromagnetic"}, "notes_on_the_results": {"notes": ["Every transition is moved up by 0.98 eV, which makes the least direct gap 2.05 eV, as in HSE06. The band gap in HSE06 is 1.79 eV, and without phonons nothing is absorbed between the two.", "The transition across r²SCAN+U's least direct gap, at the zone-boundary point k = (0.5, 0, 0.5), is weak: its Kane energy 2|p|²/m is 0.01 eV, as a mean over polarisations (0.02 across c and 0.00 along c). No transition at that point up to 3.0 eV higher has a mean Kane energy of 1 eV. But absorption is strong just above that gap, so the transition across the least direct gap doesn't describe the edge.", "Up to 9 eV, the mean ε₂, smoothed by 0.1 eV, has 5 peaks, of which the lowest in energy and the most prominent are 5.0 at 2.2 eV, 3.9 at 2.8 eV, 1.6 at 4.8 eV and 2.0 at 7.6 eV.", "Light of 589 nm lies above the direct gap, so the index there is the real part of a complex one, which we haven't tested and which can change fast with the wavelength. The mean index doesn't rise from 656 nm to 486, where it is 2.55 and 2.22, so it has no Abbe number.", "Sunlight (AM1.5G) offers 20.0 mA/cm² above the band gap of 1.79 eV, of which a film 500 nm thick on a mirror, with no reflection at its front, absorbs 13.5 by direct transitions. With only the radiative loss of a perfect absorber with that gap, a film's efficiency would be 18.4%.", "The remaining notes are on the crystal's structure and ground state.", "The crystal's relaxation began in space group I-4 with 11 atoms in the primitive cell, and ended within 0.03 Å of the higher symmetry of space group I-42m."]}, "run_times": {"this_property": ["HSE06 single point with band energies (11 atoms, 75 k-points, bands at 7 k-points, spin-polarised): 27 s on 16 vCPUs (AMD EPYC).", "r²SCAN+U single point with independent-particle optics (11 atoms, 392 k-points, 196-point k-mesh for the optics, 100 bands, k·p interpolation between the k-points, spin-polarised): 93 s on 4 vCPUs (AMD EPYC).", "r²SCAN+U single point with independent-particle optics (11 atoms, 392 k-points, 1 k-point for the optics, 30 empty bands, spin-polarised): 34 s on 16 vCPUs (AMD EPYC).", "Together these used 22 vCPU-minutes."]}}